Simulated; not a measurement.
{"formula": "Rb3Bi2Br3Cl6", "space_group": "P321", "property": "effective masses", "method": {"name": "r²SCAN+rVV10 without spin–orbit coupling or phonons, as the bare bands' conductivity masses, averaged over each edge's carriers at 300 K", "program": "The DFT code and BoltzTraP2 26.3.1", "known_error": "Without spin–orbit coupling, masses in compounds of Tl, Pb, Bi, Po or At can be far off, and in our tests on two lead chalcogenides were about four times the measured ones or more."}, "notes": ["A carrier's mass is the harmonic mean over directions.", "The distance to the next band is the least at one k-point, among the states within 0.1 eV of the edge.", "Spin–orbit coupling on its heavy atoms can change the masses markedly.", "Coordinates of k are in the reciprocal axes of the conventional cell.", "The remaining notes are on the crystal's structure and ground state.", "Without spin–orbit coupling, the gap in r²SCAN+rVV10 of a compound of Pb, Bi or Po can be far wider than the real one, as it is in PbTe and Bi₂Te₃.", "With spin–orbit coupling a gap in r²SCAN+rVV10 is usually too narrow, so it needn't be nearer the real one than the gap without."], "caution": "The crystal's structure or ground state is in some doubt; see the notes after the results.", "structure": {"cell": {"a": 7.655, "c": 9.522}, "sites": [["Rb", "1a", 0, 0, 0], ["Rb", "2d", "1/3", "2/3", 0.3529], ["Bi", "2d", "1/3", "2/3", 0.7996], ["Br", "3e", 0.4458, 0, 0], ["Cl", "6g", 0.1385, 0.7994, 0.6548]], "relaxed_in": "r²SCAN+rVV10", "starting_structure": "a calculated one, made by putting other elements into a structure from the Materials Project or the Crystallography Open Database and relaxing it with the learned potential PET-OMat"}, "values": {"electron_mass_mₑ": 0.81, "electron_masses_by_direction_mₑ": {"in the ab plane": 0.94, "along c": 0.64}, "electron_density_of_states_mass_mₑ": 2.7, "effective_density_of_conduction_states_at_300_K_per_cm3": 1.1e+20, "conduction_bottom_at": "near k = (0, 0.2, 0.39)", "distance_to_the_next_conduction_band_eV": 0.0, "hole_mass_mₑ": 1.3, "hole_masses_by_direction_mₑ": {"in the ab plane": 2.5, "along c": 0.64}, "hole_density_of_states_mass_mₑ": 1.7, "effective_density_of_valence_states_at_300_K_per_cm3": 5.7e+19, "valence_top_at": "Γ", "distance_to_the_next_valence_band_eV": 0.77}, "ground_state": {"method": "r²SCAN+rVV10", "program": "dft", "energy_above_hull_meV_per_atom": 51, "magnetic_order": "none"}, "notes_on_the_results": {"notes": ["The conduction band comes within 0.02 eV of its bottom at Γ too.", "The remaining notes are on the crystal's structure and ground state.", "The crystal's relaxation moved far from the starting structure."]}, "run_times": {"this_property": ["r²SCAN+rVV10 single point with band energies, 6 runs (14 atoms, 18 k-points): from 10 s (bands at 24 k-points) to 65 s (bands at 320 k-points) on 16 vCPUs (Intel Xeon), summing to 4.0 min.", "r²SCAN+rVV10 single point with band energies (14 atoms, 18 k-points, bands at 1 k-point): 14 s on 4 vCPUs (Intel Xeon).", "BoltzTraP2, band interpolation and Boltzmann transport (14 atoms, 5 bands, 512 irreducible k-points): 14 s on 4 vCPUs (AMD EPYC).", "Together these used 66 vCPU-minutes."]}}